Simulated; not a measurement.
{"reaction": "HfI4 + HF → HfFI3 + HI", "what": "Exchange of I in hafnium tetraiodide with HF, in the gas", "about": "Each species is calculated as one uncharged molecule in vacuum, in its lowest form found, whatever its form in a real solid, liquid or vapour. Molecules are chosen to fill series, and some have never been made.", "series": ["Exchange of I in MI4 with HF, in the gas", "Exchange of X in HfX4 with HF, in the gas", "Exchange of I in HfI4 with a co-reactant, in the gas"], "method": {"program": "The DFT code, in Gaussian basis sets, with all electrons and scalar relativity (X2C).", "structures": "Shapes, conformers and spins were searched with the learned potential OrbMol-v2. The lowest few of each spin were then relaxed in PBE0-D3(BJ), which also gave the harmonic vibrations. That used x2c-TZVPPall on C and H, and the energies' basis on other atoms.", "energies": "Single points on those structures, each with a search for lower electronic states, in x2c-TZVPPall (quadruple zeta from K on) with added diffuse functions, and with no counterpoise correction. Open shells are unrestricted, and so is a singlet where that lowers it. Each species has the spin that is lowest in ωB97M-V, which is the main method. ωB97M(2) is a double hybrid.", "CCSD(T)": "On restricted Hartree–Fock orbitals, in x2c-TZVPPall, plus MP2's change on going to x2c-QZVPPall with added diffuse functions. Hf to Hg instead have cc-pwCVTZ-PP and cc-pwCVQZ-PP, with core potentials. The valence is correlated, with any shells just under it, and the rest is frozen. It isn't extrapolated to a complete basis.", "thermal_terms": "An ideal gas at 1 bar, of rigid rotors with PBE0-D3(BJ)'s unscaled harmonic vibrations. The entropy of modes under about 100 cm⁻¹ is damped by Grimme's formula. Only one conformer counts, so entropies and free energies of floppy molecules are rough. All the methods share these terms, and the spin–orbit shift.", "charges_and_bond_orders": "Intrinsic charges and spin populations come from the DFT code's own form of intrinsic atomic orbitals, and bond orders are Wiberg–Mayer indices in similar orbitals.", "spin_orbit_coupling": "Its shift is that of self-consistent two-component PBE0, in a triple-zeta basis with spin–orbit core potentials on heavy atoms. A light degenerate radical has its first-order lowering instead, and a free F, Cl or Br atom has its hydride's shift plus that lowering (an atom's from the DFT code's built-in PBE atom)."}, "check_against_measurements": "On 30 measured exchange enthalpies (nearly all the mean, per ligand, of replacing all of a centre's halides, methyls or hydrides with HF or water), ωB97M-V is off by a mean of 5 kJ/mol (11%), and passes the marks that were set beforehand. Its changes between like molecules are 19% off, and 58 of the 58 clear ones have the right sign. The other methods' mean errors are PBE0-D3(BJ) 15% on 32, r²SCAN-D4 10% on 32, ωB97M(2) 9.7%, CCSD(T) 7.6%. Cases that the two ωB97M functionals were probably fitted to don't count for those.", "check_of_the_search": "Of 139 random reactions that were searched again, with 2.5 times the effort and other random starts, 0 of 263 species and 2 of 32 saddles came out over 4 kJ/mol lower. The largest fall in a barrier was 41 kJ/mol (13%). The reaction enthalpies moved by a mean of 0.1 kJ/mol (0.04%). That leaves out 1 whose repeat hadn't ended.", "products_less_reactants": {"enthalpy_at_298_K_kJ_per_mol": {"ωB97M-V": -41.2, "PBE0-D3(BJ)": -27.1, "r²SCAN-D4": -42.1, "ωB97M(2)": -26.5, "CCSD(T)": -32.3}, "agreement": "The 5 values agree on its sign. They span 16 kJ/mol, or 38% of ωB97M-V's.", "its_parts_kJ_per_mol": {"ωB97M-V electronic energy": -33.5, "spin–orbit shift": 1.2, "PBE0-D3(BJ) zero-point energy": -7.0, "heating to 298 K": -2.0}, "PBE0-D3(BJ)_entropy_at_298_K_J_per_mol_K": 24, "ωB97M-V_Gibbs_energy_at_1_bar_kJ_per_mol": {"298 K": -48, "500 K": -54, "700 K": -61}, "D3(BJ)_dispersion's_part_of_PBE0's_value_kJ_per_mol": 8.5}, "barrier": {"path": "One step, in the reactant's spin, in which one molecule of the co-reactant binds to the centre, and passes a hydrogen to the leaving ligand's donor atom. No other mechanism was searched, and one may be faster. Any complex of the two reactants isn't calculated here. Where a Lewis acid meets a base such as NH3 or H2O, the barrier from their complex can be higher by 100 kJ/mol or more.", "search": "It's the lowest found in 16 tries with the learned potential OrbMol-v2, refined in PBE0-D3(BJ). It was followed downhill to both sides in PBE0-D3(BJ) too.", "check_against_measurements": "This kind of step is unchecked, as the check had no such case. A check on 9 measured activation energies (of β-hydride elimination from alkyls of B, Al and Ga, and of the decay of SiH4, Si2H6 and GeH4) missed its marks, as only 5 gave a saddle in PBE0. With ωB97M-V added for such saddles, 9 of the same cases give one, and ωB97M-V is off by a mean of 10 kJ/mol (6.3%), and most on Si2H6, whose saddle lies under its products. Its changes between like molecules are 83% off, and too few are clear for a verdict.", "from_the_separate_reactants_to_the_saddle_without_tunnelling": {"enthalpy_at_298_K_kJ_per_mol": {"ωB97M-V": 5.7, "PBE0-D3(BJ)": 5.4, "r²SCAN-D4": -5.7, "ωB97M(2)": 15.7, "CCSD(T)": 14.7}, "agreement": "The 5 values disagree on its sign. They span 21 kJ/mol, or 376% of ωB97M-V's.", "its_parts_kJ_per_mol": {"ωB97M-V electronic energy": 17.0, "spin–orbit shift": 1.2, "PBE0-D3(BJ) zero-point energy": -7.9, "heating to 298 K": -4.6}, "PBE0-D3(BJ)_entropy_at_298_K_J_per_mol_K": -125, "ωB97M-V_Gibbs_energy_at_1_bar_kJ_per_mol": {"298 K": 43, "500 K": 69, "700 K": 95}, "D3(BJ)_dispersion's_part_of_PBE0's_value_kJ_per_mol": -6.3}, "saddle_in_PBE0-D3(BJ)": {"imaginary_wavenumber_cm⁻¹": 615, "breaking": [{"bond": "F–H", "length_Å": 1.239, "order": 0.28}, {"bond": "Hf–I", "length_Å": 3.074, "order": 0.42}], "forming": [{"bond": "I–H", "length_Å": 1.817, "order": 0.61}, {"bond": "Hf–F", "length_Å": 2.051, "order": 0.49}], "moving_hydrogen's_intrinsic_charge_e": 0.25, "centre's_intrinsic_charge_e": 1.0, "atoms_Å": "Hf 0.000 0.000 0.000; I 1.433 -2.240 0.224; I -0.817 -0.153 -2.549; I 1.372 1.237 2.457; I -2.319 -0.220 1.303; F 0.873 1.816 -0.382; H 1.273 1.940 0.785"}}, "rates": {"method": "Transition-state theory for this one path, with no tunnelling or recrossing, for a free precursor molecule in 100 Pa of the co-reactant. It's capped where the step or its reverse would outrun the collisions of hard spheres 5 Å across. Where the two bind by over about 90 kJ/mol, most of the precursor can be held as their complex, and reacts more slowly than this. It's the forward rate alone, in the high-pressure limit, so a small molecule at a reactor's pressure can be far slower, and a surface far faster. The rates aren't checked against measurements, and an error of 10 kJ/mol changes one 8-fold at 300 °C. The methods share their entropies, whose error can be tenfold too, and isn't in the spread.", "200 °C": {"log10_of_the_rate_per_s": {"ωB97M-V": 2.7, "PBE0-D3(BJ)": 2.8, "r²SCAN-D4": 4.0, "ωB97M(2)": 1.6, "CCSD(T)": 1.7}, "spread_across_methods_in_powers_of_ten": 2.4, "in_ωB97M-V": {"set_by": "the saddle", "ΔH_kJ_per_mol": 5, "log10_of_the_prefactor_of_exp(−ΔH/RT)_per_s": 3.3}}, "300 °C": {"log10_of_the_rate_per_s": {"ωB97M-V": 2.9, "PBE0-D3(BJ)": 2.9, "r²SCAN-D4": 3.9, "ωB97M(2)": 2.0, "CCSD(T)": 2.1}, "spread_across_methods_in_powers_of_ten": 1.9, "in_ωB97M-V": {"set_by": "the saddle", "ΔH_kJ_per_mol": 6, "log10_of_the_prefactor_of_exp(−ΔH/RT)_per_s": 3.4}}, "400 °C": {"log10_of_the_rate_per_s": {"ωB97M-V": 3.0, "PBE0-D3(BJ)": 3.0, "r²SCAN-D4": 3.9, "ωB97M(2)": 2.2, "CCSD(T)": 2.3}, "spread_across_methods_in_powers_of_ten": 1.7, "in_ωB97M-V": {"set_by": "the saddle", "ΔH_kJ_per_mol": 6, "log10_of_the_prefactor_of_exp(−ΔH/RT)_per_s": 3.5}}}, "species": [{"species": "HfI4", "name": "hafnium tetraiodide", "formula": "HfI4", "spin": "singlet", "starts_relaxed": {"by the learned potential": 16, "by DFT, until clearly higher": 3}, "in_PBE0-D3(BJ)": {"bonds_to_the_centre": [{"ligand": "I", "count": 4, "distances_Å": {"Hf–I": 2.661}, "bond_order": 1.19, "relaxed_force_constant_N_per_m": 181, "ligand's_intrinsic_charge_e": -0.2}], "angles_degrees": {"I–Hf–I": [109, 110]}, "centre's_charge_e": {"intrinsic": 0.8, "Bader": 2.05}, "dipole_moment_D": 0.0, "highest_filled_level_eV": -7.9, "orbital_gap_eV": 5.34, "zero_point_energy_kJ_per_mol": 6.4, "entropy_at_298_K_J_per_mol_K": 426, "strongest_harmonic_infrared_bands_[cm⁻¹,km/mol]": [[218, 96]], "atoms_Å": "Hf 0.000 0.000 0.000; I 0.635 -2.581 0.142; I 0.110 0.802 -2.535; I 1.719 1.421 1.453; I -2.465 0.364 0.937"}}, {"species": "HF", "name": "hydrogen fluoride", "formula": "HF", "smiles": "F", "spin": "singlet"}, {"species": "HfFI3", "name": "fluorotriiodohafnium", "formula": "FHfI3", "spin": "singlet", "starts_relaxed": {"by the learned potential": 16, "by DFT, until clearly higher": 3}, "in_PBE0-D3(BJ)": {"bonds_to_the_centre": [{"ligand": "F", "count": 1, "distances_Å": {"Hf–F": 1.865}, "bond_order": 0.92, "relaxed_force_constant_N_per_m": 456, "ligand's_intrinsic_charge_e": -0.44}, {"ligand": "I", "count": 3, "distances_Å": {"Hf–I": 2.673}, "bond_order": 1.15, "relaxed_force_constant_N_per_m": 179, "ligand's_intrinsic_charge_e": -0.23}], "angles_degrees": {"F–Hf–I": [109], "I–Hf–I": [110]}, "centre's_charge_e": {"intrinsic": 1.13, "Bader": 2.27}, "dipole_moment_D": 0.48, "highest_filled_level_eV": -7.94, "orbital_gap_eV": 5.54, "zero_point_energy_kJ_per_mol": 10.2, "entropy_at_298_K_J_per_mol_K": 417, "strongest_harmonic_infrared_bands_[cm⁻¹,km/mol]": [[126, 2], [180, 2], [222, 82], [678, 99]], "atoms_Å": "Hf 0.000 0.000 0.000; F 1.356 -1.013 -0.783; I 0.835 2.531 0.206; I -0.531 -1.002 2.420; I -2.170 -0.136 -1.555"}}, {"species": "HI", "name": "hydrogen iodide", "formula": "HI", "smiles": "I", "spin": "singlet"}], "run_times": ["search over shapes, conformers and spins, with the learned potential OrbMol-v2, 4 runs (2 to 5 atoms): 10 to 22 s each on 4 vCPUs (AMD EPYC).", "PBE0-D3(BJ) relaxations and vibrations, in the DFT code, 2 runs (5 atoms): 508 to 535 s each on 8 vCPUs (AMD EPYC).", "single points in four functionals, with PBE0's charges and bond orders, in the DFT code, 3 runs (5 to 7 atoms): 90 to 107 s each on 8 vCPUs (AMD EPYC).", "PBE0-D3(BJ) relaxations and vibrations, in the DFT code, 2 runs (2 atoms): 4 to 9 s each on 4 vCPUs (AMD EPYC).", "single points in four functionals, with PBE0's charges and bond orders, in the DFT code, 2 runs (2 atoms): 8 to 9 s each on 4 vCPUs (AMD EPYC).", "PBE0 single points without and with spin–orbit coupling, in the DFT code, 2 runs (5 to 7 atoms): 9 to 10 s each on 8 vCPUs (AMD EPYC).", "CCSD(T) in a triple-zeta basis, and MP2 in a quadruple-zeta one, in the DFT code, 2 runs (5 atoms): 74 to 137 s each on 16 vCPUs (AMD EPYC).", "PBE0 single points without and with spin–orbit coupling, in the DFT code, 3 runs (2 to 5 atoms): 3 to 9 s each on 4 vCPUs (AMD EPYC).", "CCSD(T) in a triple-zeta basis, and MP2 in a quadruple-zeta one, in the DFT code, 2 runs (2 atoms): 3 s each on 4 vCPUs (AMD EPYC).", "search for the saddle point, with the learned potential OrbMol-v2 (7 atoms): 89 s on 4 vCPUs (AMD EPYC).", "PBE0-D3(BJ) saddle search and vibrations, in the DFT code (7 atoms): 903 s on 8 vCPUs (AMD EPYC).", "CCSD(T) in a triple-zeta basis, and MP2 in a quadruple-zeta one, in the DFT code (7 atoms): 144 s on 32 vCPUs (AMD EPYC)."]}